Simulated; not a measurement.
{"formula": "K2Li12Te7", "space_group": "P-3", "property": "relaxed structure and formation energy", "method": {"name": "r²SCAN", "program": "dft", "known_error": "On compounds other than oxides and halides in our tests, it missed measured formation enthalpies by 0.06 eV per atom and volumes by 1.6% on average. Its competing phases and elements may have used any of our builds. Put on one zero, their energies agreed within 0.13 meV per atom in nine of ten, but about one magnetic run in fifty ended in another state."}, "notes": ["A learned potential took the relaxation's first steps, and DFT finished it. No distortion of lower symmetry was looked for, except any that an order of spins or orbitals brings, so the crystal may be unstable against one.", "The values with spin–orbit coupling rest on a further run, with no atom moved. All the others leave it out.", "The hull is built from a list of measured and predicted phases of these elements, in the same method. Most of those were relaxed by a learned potential and then loosely by DFT, which in a few left the potential's cell as it was.", "A label such as Li1 counts that element's sites, in the structure's order.", "The formation energy is relative to bcc K, bcc Li and trigonal Te.", "Our list of phases has no other structure of this formula, so none was compared.", "The gap in r²SCAN is typically 20 to 30% too narrow, by our tests."], "values": {"formation_energy_eV_per_atom": -1.193, "energy_above_hull_meV_per_atom": 23, "cohesive_energy_eV_per_atom": 2.93, "band_gap_eV": 2.74, "gap_is_direct": false, "least_direct_gap_eV": 2.94, "density_g_per_cm3": 3.48, "volume_Å3_per_atom": 23.97, "magnetic_order": "none", "formation_energy_with_spin_orbit_eV_per_atom": -1.187, "band_gap_with_spin_orbit_eV": 2.68, "least_direct_gap_with_spin_orbit_eV": 2.89, "dimensions_of_bonding": 3, "is_polar": false, "nearest_neighbours_Å": {"Li–Te": 2.72, "K–Te": 3.57}, "neighbours": {"K": "6 Te (3 at 3.57 and 3 at 3.58 Å) [KTe₆ trigonal prism]", "Li1": "4 Te at 2.81 to 2.91 Å [LiTe₄ tetrahedron, angles 106 to 113°]", "Li2": "4 Te at 2.72 to 2.98 Å [LiTe₄, with angles of 99 to 138°]", "Te1": "6 Li at 2.72 Å", "Te2": "7 Li at 2.81 to 2.98 Å and 2 K at 3.57 and 3.58 Å"}, "shortest_distances_of_other_pairs_Å": {"Li–Li": 3.13, "K–Li": 3.71}, "lowest_mixture_of_other_formulas": [{"formula": "Li2Te", "space_group": "Fm-3m", "share_of_atoms": 0.714, "formation_energy_eV_per_atom": -1.196, "structure_is_from": "the Materials Project"}, {"formula": "KLiTe", "space_group": "P4/nmm", "share_of_atoms": 0.286, "formation_energy_eV_per_atom": -1.268, "structure_is_from": "the Materials Project"}], "energy_above_that_mixture_meV_per_atom": 23}, "structure": {"cell": {"a": 11.35, "c": 4.512}, "sites": [["K", "2d", "1/3", "2/3", 0.2448], ["Li", "6g", 0.0532, 0.4302, 0.7508], ["Li", "6g", 0.1146, 0.2543, 0.2368], ["Te", "1a", 0, 0, 0], ["Te", "6g", 0.1099, 0.7035, 0.7426]], "relaxed_in": "r²SCAN", "before_relaxation": {"source": "a calculated one from the Alexandria database", "space_group": "P-3", "cell": {"a": 11.375, "c": 4.513}, "sites": [["K", "2d", "1/3", "2/3", 0.2446], ["Li", "6g", 0.0534, 0.4298, 0.7514], ["Li", "6g", 0.1157, 0.2543, 0.2397], ["Te", "1a", 0, 0, 0], ["Te", "6g", 0.1096, 0.7037, 0.7427]]}}, "notes_on_the_results": {"notes": ["Through its 4 Te, Li1 shares edges with 5 Li, and corners with 14 Li (Li–Te–Li 106 to 143°). Through its 4 Te, Li2 shares edges with 5 Li, and corners with 13 Li (Li–Te–Li 73 to 180°). That count leaves out K.", "The relaxed crystal is itself among the listed phases, one from Alexandria.", "No moments survive from a start with parallel spins.", "The band gap is indirect, from Γ to L. The least direct gap lies at Γ."]}, "run_times": {"relaxation_and_ground_state": ["The learned potential PET-MAD, first guess at the structure, which DFT may not use (21 atoms): 17 s on 4 vCPUs (AMD EPYC).", "r²SCAN single point, 2 runs (21 atoms, 20 k-points): 13 s and 18 s (spin-polarised) on 4 vCPUs (Intel Xeon).", "r²SCAN single point (21 atoms, 81 k-points): 6 s on 16 vCPUs (Intel Xeon).", "r²SCAN relaxation (21 atoms, 20 k-points, 4 steps): 9 s on 16 vCPUs (Intel Xeon).", "r²SCAN single point with band energies, 2 runs (21 atoms, 20 k-points): 11 s (bands at 39 k-points) and 12 s (bands at 35 k-points) on 16 vCPUs (Intel Xeon).", "r²SCAN+SOC single point with band energies (21 atoms, 20 k-points, bands at 7 k-points): 15 s on 16 vCPUs (Intel Xeon).", "Together these used 17 vCPU-minutes."]}}